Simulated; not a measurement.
{"formula": "NiOBr", "space_group": "P4/nmm", "property": "orbital make-up of the electronic states", "method": {"name": "r²SCAN+U+rVV10 (U = 2.4 eV on Ni), with Löwdin's projections of the states", "program": "our DFT code", "known_error": "In our tests on eleven compounds of Cr to Ni, VASP's U, which acts on other orbitals than our DFT code's, gave the d states 1 to 9 points more of the valence edge, in one made the lowest empty state another band's, and moved the d states' centre up by up to 0.4 eV and the anion's p down by up to 0.6 in the five where those were compared, while another choice of orbitals often changes a share by 10 to 60% of itself."}, "notes": ["Our DFT code projects the states on free atoms' orbitals, made orthogonal by Löwdin's method, and our own script averages over energy, so counts and shares are approximate.", "A shell's centre is the mean energy of the middle 80% of its filled states, over all its element's atoms, and its marks are the means around their 10% and 90% points. Its count includes its share of the bonds, so a formally empty shell has one too.", "What a shell has below the lowest energy that is counted, as in the 2s bands of N, O and F, is left out, so its count can be short.", "Energies are from the Fermi level, and states are counted down to −12 eV. A shell may have gaps between its marks, so its centre is a mean and needn't be a level. Weight in a distant band can pull a mark far out, and the centre too.", "The U lowers the filled states of the shell that it acts on and raises the empty ones, so these figures depend on its size.", "Densities of states are of both spins, and are converged to about 5%, except beside narrow peaks and in dips. Those at the Fermi level are averaged over about 0.1 eV, so beside a steep edge they take in its tail.", "The rest of the states lies in shells that aren't named, such as most elements' outer s, or in no orbital, as between the atoms. Most metals' empty p shells aren't projected on, so their neighbours' counts and shares take in part of that weight.", "These states are calculated without spin–orbit coupling, which would split Br 4p.", "The remaining notes are on the crystal's structure and ground state.", "r²SCAN+U+rVV10 can choose the wrong magnetic order, or give one to a crystal that really has none."], "caution": "The crystal's structure or ground state is in some doubt; see the notes after the results.", "structure": {"origin_choice": 2, "cell": {"a": 2.883, "c": 10.805}, "sites": [["Ni", "2c", 0.25, 0.25, 0.1012], ["O", "2c", 0.25, 0.25, 0.9102], ["Br", "2c", 0.25, 0.25, 0.3457]], "relaxed_in": "r²SCAN+U+rVV10 (U = 2.4 eV on Ni)", "starting_structure": "a calculated one from the Alexandria database"}, "values": {"filled_shells": {"Ni 3d": {"electrons_per_atom": 8.2, "centre_eV": -3.35, "lower_mark_eV": -5.9, "upper_mark_eV": -1.5}, "O 2p": {"electrons_per_atom": 5.2, "centre_eV": -3.4, "lower_mark_eV": -6.3, "upper_mark_eV": -0.8}, "Br 4p": {"electrons_per_atom": 5.0, "centre_eV": -3.31, "lower_mark_eV": -5.5, "upper_mark_eV": -0.9}}, "states_at_the_fermi_level_per_eV_per_atom": 0.31, "mean_states_per_eV_per_atom_in_ranges_from_the_fermi_level": {"−1.5 to 0 eV": 0.62, "−0.3 to 0 eV": 0.38, "0 to 0.3 eV": 0.3, "0 to 1.5 eV": 0.22}, "shares_at_the_fermi_level_percent": {"Br 4p": 57, "O 2p": 28, "Ni 3d": 12, "the rest": 2}, "states_at_the_fermi_level_per_eV_per_atom_of_its_element": {"Ni 3d": 0.11, "O 2p": 0.26, "Br 4p": 0.53}}, "ground_state": {"method": "r²SCAN+U+rVV10", "program": "our DFT code", "energy_above_hull_meV_per_atom": 165, "magnetic_order": "antiferromagnetic", "kind_of_order_is_decided_in_this_method": false}, "notes_on_the_results": {"notes": ["Within 1.5 eV of the Fermi level the density of states, per eV and atom and averaged over about 0.1 eV, is highest (1.19) at the lower end of that range. Within 1.5 eV of the Fermi level it is lowest (0.013) at the upper end of that range.", "The remaining notes are on the crystal's structure and ground state.", "The crystal's relaxation began in space group P2_1/m with 6 atoms in the primitive cell, and ended within 0.03 Å of the higher symmetry of space group P4/nmm.", "The magnetic order is undecided, since the lowest states are too close to rank with confidence.", "The electrons with a U may settle in several states, and this is the lowest that a search found in this cell.", "The crystal comes out as a metal with its U, which suits insulators: a U favours moments, and an order of charges or orbitals that would open a gap can be missed."]}, "run_times": {"this_property": ["Our DFT code, r²SCAN+U+rVV10 single point with density of states (12 atoms, 432 k-points, 1,587-point k-mesh for the density of states, spin-polarised): 71 s on 16 vCPUs (Intel Xeon)."]}}